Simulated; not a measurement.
{"material": "amorphous SiO₂/largely crystalline HfO₂ with an oxide layer of 75% Ac and 25% Eu", "family": "dipole layers between amorphous silica and largely crystalline hafnia", "design": {"dopant": "Eu", "codopant": "Ac", "share": 75}, "added_cations_1e14_per_cm2": {"Ac": 5.44, "Eu": 1.81}, "method": "Learned potentials made this structure. NEP89 quenched the two films, and PET-MAD relaxed them, and then, with every mass set to 25 u, melted the middle of the stack at 5000 K, held it at 3200 K for 4.5 ps, cooled it to 1400 K in 9 ps and then to 100 K, and relaxed it. r²SCAN in VASP at 420 eV (PAW, Γ point, dipole correction) then relaxed it for up to 12 steps, towards 0.12 eV/Å. Atoms tagged 0 stayed where the potentials put them, and those tagged 2 moved as one body. A threshold shift is the vacuum step of a blank, which is the same stack with a layer of HfO₂, less this stack's. The learned potential is poor for open 4f shells, so it melted Y in place of Eu, and only the DFT relaxation tells the two apart. There Eu is trivalent, with its 4f electrons held in the core, so their levels are left out of the gap. Our DFT code has no PAW file of Eu, Gd or Yb with 4f in the core, so VASP calculated these cells. The undoped ones are our DFT code's.", "check_against_measurements": "This method missed its check: for six elements, differences between mean shifts were 0.32 V off, where 0.25 was allowed and predicting no change gives 0.44. That supports a large change's direction, and not its size. The other quantities are unchecked. No measured shift was compared for Ac. No measured shift was compared for Eu.", "limits": "There is no silicon channel, gate metal or fixed charge, and the layer was put at the interface by hand. The potentials have no explicit long-range electrostatics. PET-MAD's energies favour large dipoles more than r²SCAN's do, so it probably exaggerates differences between layers. The slab's free faces can set its gap. The melt's height is fixed by an assumed volume for each oxide, which the added thickness mostly repeats.", "note": "This is one small glass. Its step scatters from glass to glass by 0.6 to 1.2 V, depending on the layer, so only the mean of many is a prediction. A state's shares are of its weight inside VASP's PAW spheres, and another division would give other shares.", "zero_of_the_shifts": "The blank only adds HfO₂ to HfO₂, which should shift nothing, yet its vacuum step lies 0.26 ± 0.05 V from that of the stack with no layer, for an unknown cause. So the zero of these shifts is unsure by about that much, and those from the blank were mostly more negative than the measured ones.", "threshold_shift_of_all_cells_V": {"mean": -0.591, "standard_error": 0.068, "cells": 127, "mean_from_the_stack_with_no_layer": -0.326}, "r2SCAN": {"vacuum_step_hafnia_less_silica_eV": -0.596, "slab_gap_eV": 4.119, "highest_filled_state_shares": {"O": 0.84, "Si": 0.0, "Hf": 0.01, "Ac": 0.03, "Eu": 0.12}, "lowest_empty_state_shares": {"O": 0.31, "Si": 0.07, "Hf": 0.11, "Ac": 0.18, "Eu": 0.33}, "threshold_shift_V": -1.181, "largest_force_left_eV_per_angstrom": 0.108, "dopants": {"Ac": {"effective_coordination_number": 5.83, "oxygen_bond_angstrom": 2.54, "share_of_its_oxygens_on_Si": 0.48, "share_of_its_oxygens_on_Hf": 0.62}, "Eu": {"effective_coordination_number": 5.48, "oxygen_bond_angstrom": 2.313, "share_of_its_oxygens_on_Si": 0.73, "share_of_its_oxygens_on_Hf": 0.36}}, "Si_O_Si_bridges": 39, "oxygens_on_one_Si": 18, "O_O_bonds": 0}, "structure_from_the_learned_potentials": {"cell_angstrom": [10.5, 10.5, 30.0], "elements": "O O Si O Si Si Si O O O O Si O O O O O O O Si O Si O Si O Si Si O O Si O Si O O O O O Si O O Si O Si Si O O Si O O O O Si Si O O O Si O Si O O O O O O O O Si O Si Si O O O O O Hf O O Hf Hf Hf O O Hf O O O O O Hf O O Hf Hf Hf Hf O O O O O Hf O Hf O O O Hf O O O O O O O Hf Hf Hf Hf Hf O Hf Hf O O O O O O Hf O O Hf O O O Hf O O Hf O O O Ac O O O Ac O O O Eu O O Ac O Ac O O O Ac Eu Ac", "tags": "10101110010010010110101010010010010000111011101000000100111001110110001011212111111121122221121212111121122121122222111111212111111121111221111111111111111111111111", "positions_angstrom": [[3.297, 1.367, 9.923], [4.858, 1.587, 7.568], [5.06, 6.927, 9.42], [4.294, 5.002, 6.646], [8.024, 0.689, 14.075], [3.585, 1.117, 11.481], [4.089, 7.419, 14.832], [9.667, 4.363, 6.051], [8.791, 8.791, 8.194], [3.307, 10.069, 11.744], [9.619, 6.216, 7.714], [8.195, 3.984, 6.671], [4.494, 6.279, 10.781], [8.882, 0.385, 5.099], [7.023, 5.058, 6.315], [9.631, 3.375, 10.583], [2.601, 3.229, 5.835], [6.075, 8.683, 12.578], [7.187, 2.532, 10.38], [2.325, 1.642, 5.936], [1.812, 1.424, 15.036], [7.65, 1.052, 5.945], [9.308, 6.504, 18.803], [9.894, 7.629, 8.45], [3.116, 9.873, 16.321], [5.708, 5.776, 6.903], [1.197, 8.036, 6.175], [0.125, 7.533, 12.746], [0.794, 8.129, 7.772], [0.125, 5.529, 6.62], [5.962, 8.172, 10.012], [8.999, 10.402, 8.2], [2.305, 1.253, 7.539], [0.997, 7.993, 16.04], [0.942, 1.291, 5.193], [7.701, 0.554, 7.497], [5.988, 5.991, 8.491], [3.509, 1.893, 8.445], [6.919, 10.4, 10.686], [8.339, 8.262, 11.457], [3.015, 1.97, 14.11], [0.524, 9.231, 5.322], [6.88, 8.858, 11.182], [4.642, 3.432, 15.772], [8.34, 3.795, 12.941], [8.339, 3.732, 8.268], [9.524, 4.276, 11.956], [3.242, 3.494, 8.455], [4.696, 9.592, 7.011], [5.389, 7.23, 6.241], [7.774, 2.646, 5.892], [4.857, 0.524, 6.31], [4.173, 8.086, 6.919], [0.416, 4.419, 12.742], [3.883, 7.493, 8.413], [3.593, 0.827, 5.326], [8.619, 2.659, 9.538], [2.906, 8.192, 13.948], [9.635, 7.261, 11.484], [1.544, 5.079, 7.28], [6.196, 0.616, 5.412], [7.332, 1.363, 12.814], [2.688, 2.046, 12.508], [10.28, 7.505, 10.014], [0.556, 6.672, 5.554], [9.144, 1.085, 9.388], [8.998, 9.959, 13.721], [10.387, 0.167, 5.679], [2.803, 8.039, 6.058], [2.924, 4.26, 7.05], [6.657, 1.34, 11.348], [10.269, 0.291, 7.29], [4.328, 0.81, 19.962], [8.518, 1.034, 22.1], [6.05, 4.516, 23.077], [2.115, 2.409, 18.515], [1.775, 6.262, 24.054], [8.38, 8.12, 22.056], [3.44, 6.778, 16.141], [8.741, 4.5, 19.935], [8.697, 8.029, 20.032], [8.719, 0.285, 16.752], [4.878, 4.392, 17.027], [10.315, 5.452, 15.834], [9.46, 1.014, 23.832], [7.491, 2.761, 20.485], [2.507, 9.891, 22.14], [6.049, 1.016, 23.084], [8.246, 2.764, 24.178], [3.105, 8.014, 24.015], [6.938, 6.268, 22.459], [4.476, 8.189, 18.358], [4.266, 0.938, 14.182], [1.776, 9.76, 24.057], [3.979, 7.936, 22.181], [6.939, 2.765, 22.459], [9.013, 1.094, 20.094], [8.244, 6.258, 24.174], [7.092, 8.357, 18.826], [7.471, 6.199, 20.486], [0.303, 4.804, 20.493], [0.646, 1.023, 20.688], [9.462, 4.514, 23.819], [8.967, 8.832, 16.311], [1.339, 2.973, 20.257], [3.101, 1.012, 24.005], [0.024, 2.756, 23.115], [5.905, 3.53, 14.76], [6.939, 9.766, 22.462], [8.471, 4.479, 22.064], [4.975, 6.259, 21.549], [8.244, 9.76, 24.185], [0.023, 6.262, 23.118], [0.023, 9.76, 23.127], [6.048, 8.016, 23.086], [0.736, 4.509, 24.892], [3.988, 4.518, 22.126], [4.083, 1.007, 22.085], [5.499, 9.639, 19.371], [1.639, 6.293, 20.272], [2.633, 8.137, 17.55], [7.227, 10.18, 20.486], [9.461, 8.014, 23.827], [9.873, 7.048, 16.96], [3.103, 4.516, 24.004], [2.528, 2.669, 22.086], [2.536, 6.251, 22.22], [2.836, 8.055, 20.403], [0.153, 0.526, 16.796], [7.886, 6.564, 16.361], [4.977, 0.011, 15.818], [5.001, 9.599, 21.557], [0.735, 1.014, 24.901], [2.009, 0.961, 17.21], [0.266, 7.796, 20.74], [4.427, 6.326, 13.672], [9.894, 2.825, 19.476], [1.774, 2.761, 24.052], [0.734, 8.008, 24.899], [9.717, 9.735, 19.487], [1.231, 9.56, 20.448], [2.93, 4.566, 20.288], [8.042, 1.246, 18.271], [5.013, 2.816, 21.523], [0.868, 9.628, 14.346], [4.329, 1.966, 16.518], [7.536, 4.304, 18.289], [1.443, 6.736, 18.299], [6.158, 6.311, 18.084], [3.324, 3.522, 14.698], [7.275, 6.114, 13.836], [9.01, 5.761, 11.447], [7.479, 8.077, 14.611], [5.114, 1.712, 11.631], [6.976, 10.474, 15.16], [8.205, 4.282, 15.406], [5.733, 0.164, 17.679], [6.054, 4.786, 12.535], [8.713, 1.69, 15.171], [5.304, 8.421, 15.273], [1.919, 9.857, 18.553], [5.669, 2.513, 18.805], [4.05, 8.117, 12.034], [1.523, 5.708, 14.261]]}, "structure_after_r2SCAN": {"cell_angstrom": [10.5, 10.5, 30.0], "elements": "O O Si O Si Si Si O O O O Si O O O O O O O Si O Si O Si O Si Si O O Si O Si O O O O O Si O O Si O Si Si O O Si O O O O Si Si O O O Si O Si O O O O O O O O Si O Si Si O O O O O Hf O O Hf Hf Hf O O Hf O O O O O Hf O O Hf Hf Hf Hf O O O O O Hf O Hf O O O Hf O O O O O O O Hf Hf Hf Hf Hf O Hf Hf O O O O O O Hf O O Hf O O O Hf O O Hf O O O Ac O O O Ac O O O Eu O O Ac O Ac O O O Ac Eu Ac", "tags": "10101110010010010110101010010010010000111011101000000100111001110110001011212111111121122221121212111121122121122222111111212111111121111221111111111111111111111111", "positions_angstrom": [[3.283, 1.357, 9.902], [4.858, 1.587, 7.568], [5.01, 6.863, 9.434], [4.294, 5.002, 6.646], [7.74, 0.598, 14.106], [3.485, 1.127, 11.478], [3.769, 7.466, 14.868], [9.667, 4.363, 6.051], [8.791, 8.791, 8.194], [3.172, 10.094, 11.73], [9.619, 6.216, 7.714], [8.195, 3.984, 6.671], [4.367, 6.178, 10.735], [8.882, 0.385, 5.099], [7.023, 5.058, 6.315], [9.493, 3.333, 10.64], [2.601, 3.229, 5.835], [5.898, 8.685, 12.559], [7.068, 2.426, 10.244], [2.325, 1.642, 5.936], [1.526, 1.462, 14.941], [7.65, 1.052, 5.945], [8.787, 6.475, 18.803], [9.894, 7.629, 8.45], [2.753, 9.852, 16.292], [5.708, 5.776, 6.903], [1.197, 8.036, 6.175], [-0.025, 7.491, 12.73], [0.794, 8.129, 7.772], [0.125, 5.529, 6.62], [5.874, 8.102, 10.03], [8.999, 10.402, 8.2], [2.305, 1.253, 7.539], [0.635, 7.946, 15.97], [0.942, 1.291, 5.193], [7.701, 0.554, 7.497], [5.988, 5.991, 8.491], [3.509, 1.893, 8.445], [6.752, 10.356, 10.623], [8.224, 8.269, 11.422], [2.763, 1.99, 14.06], [0.524, 9.231, 5.322], [6.748, 8.836, 11.19], [4.25, 3.417, 15.847], [7.817, 3.751, 12.693], [8.339, 3.732, 8.268], [9.168, 4.252, 11.972], [3.242, 3.494, 8.455], [4.696, 9.592, 7.011], [5.389, 7.23, 6.241], [7.774, 2.646, 5.892], [4.857, 0.524, 6.31], [4.173, 8.086, 6.919], [-0.153, 4.328, 13.067], [3.883, 7.493, 8.413], [3.593, 0.827, 5.326], [8.548, 2.625, 9.538], [2.666, 8.279, 13.948], [9.501, 7.241, 11.462], [1.544, 5.079, 7.28], [6.196, 0.616, 5.412], [7.22, 1.238, 12.751], [2.549, 2.098, 12.43], [10.231, 7.515, 10.02], [0.556, 6.672, 5.554], [9.14, 1.064, 9.39], [8.67, 9.804, 13.831], [10.387, 0.167, 5.679], [2.803, 8.039, 6.058], [2.924, 4.26, 7.05], [6.545, 1.304, 11.295], [10.269, 0.291, 7.29], [3.736, 0.804, 19.943], [7.962, 1.034, 22.059], [5.481, 4.523, 23.016], [1.56, 2.429, 18.474], [1.206, 6.269, 23.992], [7.815, 8.136, 22.002], [3.085, 6.814, 16.157], [8.205, 4.518, 19.907], [8.195, 7.998, 19.994], [8.442, 0.231, 16.758], [4.281, 4.374, 17.122], [10.082, 5.387, 15.959], [8.891, 1.02, 23.77], [6.961, 2.753, 20.463], [1.944, 9.885, 22.091], [5.479, 1.022, 23.023], [7.677, 2.77, 24.117], [2.536, 8.021, 23.954], [6.369, 6.275, 22.397], [3.998, 8.18, 18.37], [4.023, 0.965, 14.181], [1.206, 9.766, 23.996], [3.417, 7.943, 22.132], [6.37, 2.772, 22.398], [8.483, 1.098, 20.058], [7.675, 6.265, 24.113], [6.588, 8.386, 18.845], [6.926, 6.215, 20.452], [-0.239, 4.827, 20.451], [0.117, 1.028, 20.631], [8.893, 4.521, 23.757], [8.604, 8.779, 16.494], [0.789, 2.986, 20.206], [2.532, 1.018, 23.943], [-0.545, 2.763, 23.054], [5.635, 3.478, 15.009], [6.37, 9.772, 22.401], [7.898, 4.492, 22.024], [4.403, 6.258, 21.531], [7.675, 9.766, 24.123], [-0.546, 6.268, 23.057], [-0.547, 9.766, 23.066], [5.479, 8.022, 23.024], [0.166, 4.516, 24.83], [3.42, 4.524, 22.083], [3.526, 1.01, 22.02], [4.993, 9.637, 19.352], [1.092, 6.306, 20.253], [2.189, 8.169, 17.526], [6.663, 10.263, 20.454], [8.891, 8.021, 23.766], [9.552, 6.991, 17.003], [2.534, 4.522, 23.942], [1.962, 2.684, 22.041], [1.973, 6.263, 22.177], [2.292, 8.055, 20.361], [-0.128, 0.5, 16.676], [7.638, 6.462, 16.281], [4.631, 0.001, 15.83], [4.45, 9.597, 21.51], [0.166, 1.021, 24.839], [1.688, 0.991, 17.17], [-0.26, 7.813, 20.716], [4.12, 6.351, 13.725], [9.351, 2.843, 19.484], [1.205, 2.768, 23.99], [0.165, 8.015, 24.838], [9.202, 9.732, 19.463], [0.709, 9.579, 20.37], [2.356, 4.579, 20.267], [7.654, 1.205, 18.204], [4.451, 2.823, 21.482], [0.604, 9.657, 14.313], [3.816, 1.939, 16.521], [7.01, 4.297, 18.301], [0.907, 6.826, 18.286], [5.758, 6.341, 17.891], [3.094, 3.553, 14.605], [6.984, 6.024, 13.746], [8.892, 5.753, 11.366], [7.204, 7.997, 14.597], [5.017, 1.726, 11.641], [6.642, 10.497, 15.207], [8.057, 4.216, 15.239], [5.231, 0.206, 17.711], [5.547, 4.621, 12.644], [8.472, 1.624, 15.13], [5.016, 8.412, 15.336], [1.475, 9.877, 18.506], [5.13, 2.558, 18.828], [3.826, 8.072, 12.008], [1.217, 5.745, 14.346]]}, "run_times": ["melt and quench of 2 cells with the learned potential PET-MAD, 64 runs (164 atoms): 3,180 to 7,196 s each on 4 vCPUs (AMD EPYC).", "r²SCAN relaxation in VASP, 128 runs (164 atoms): 1,221 to 12,076 s each on 16 vCPUs (AMD EPYC, Intel Xeon).", "HSE06 single point in VASP, 4 runs (164 atoms): 1,514 to 2,201 s each on 16 vCPUs (AMD EPYC)."]}